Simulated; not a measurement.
{"formula": "Ni9Zn2Ga", "space_group": "P4/mmm", "property": "optical response and colour of a metal", "method": {"name": "r²SCAN", "program": "dft", "known_error": "In our tests on 21 metals, its reflectance near 633 nm missed the measured one by 4 percentage points in the median, but by 19 to 28 in copper, TiN and AuAl₂, and in an earlier test by 38 in VN."}, "notes": ["The spectrum is that of independent particles, without local fields or spin–orbit coupling. The free electrons' damping isn't calculated, but taken as 0.1 eV. The transitions between bands are smeared by 0.1 eV, and their lifetimes, which would smooth peaks and dips, are left out.", "A reflectance is a flat surface's at normal incidence, and the colour is that of its mirror reflection in daylight. They and ε are means over polarisations. The film is free-standing and has that mean ε, and the sunlight is AM1.5G. The sphere is far smaller than the wavelength, and a value for a range is a mean over photon energy.", "These are the figures of the magnetic order that is given, and can change much with that order. The plasma energy and colour can be far off if the moments are false.", "The lowest plasmon is taken as the first energy at which ε₁ rises through zero with an ε₂ under 2, or under 5 if that zero is sharp.", "The remaining notes are on the crystal's structure and ground state.", "r²SCAN can give a metal moments that are too large, or that the real one lacks, and can choose the wrong order."], "structure": {"cell": {"a": 3.539, "c": 10.582}, "sites": [["Ni", "1a", 0, 0, 0], ["Ni", "2e", 0, 0.5, 0.5], ["Ni", "2g", 0, 0, 0.3333], ["Ni", "4i", 0, 0.5, 0.1666], ["Zn", "2h", 0.5, 0.5, 0.3337], ["Ga", "1c", 0.5, 0.5, 0]], "relaxed_in": "r²SCAN", "starting_structure": "a calculated one from the Alexandria database"}, "values": {"unscreened_plasma_energy_of_free_electrons_eV": 4.64, "least_unscreened_plasma_energy_over_polarisations_eV": 4.38, "polarisation_of_plasmon_and_onset": "none, as they are those of the mean ε", "lowest_plasmon_eV": null, "interband_onset_eV": null, "reflectance_percent": {"450 nm": 61, "550 nm": 67, "633 nm": 67, "650 nm": 67}, "permittivity_at_633_nm": {"ε1": -11, "ε2": 21}, "interband_ε2": {"0.5 eV": 49, "0.75 eV": 67, "1 eV": 69, "1.25 eV": 42, "1.5 eV": 29, "2 eV": 21, "3 eV": 8.9, "5 eV": 7.2}, "plasmonic_quality_−ε1/ε2_at_633_nm": 0.54, "colour_CIELAB": {"L*": 85, "a*": -1, "b*": 4, "C*": 5}, "sunlight_absorbed_by_an_opaque_piece_percent": 31, "daylight_through_a_10_nm_film_percent": 23, "width_of_hyperbolic_range_eV": 0.0, "absorption_of_a_small_sphere_in_water_um2_per_um3": {"400 to 700 nm": 18, "700 to 1350 nm": 3.4}, "mean_interband_ε2_from_800_to_2500_nm": 53}, "ground_state": {"method": "r²SCAN", "program": "dft", "energy_above_hull_meV_per_atom": 16, "magnetic_order": "ferromagnetic"}, "notes_on_the_results": {"notes": ["The free electrons' plasma energy is 4.64 eV (4.8 across c and 4.4 along c). The mean ε₁ first rises through zero at 3.80 eV, but with an ε₂ of 7.2 that is too damped to count as a plasmon. The mean ε has no plasmon up to 24 eV.", "Up to 8 eV, the mean ε₂ of the transitions between bands has local peaks of 75 at 0.9 eV and 9.6 at 4.2 eV. It is already over 1 at 0.3 eV, the lowest energy that is looked at, so no onset is given.", "Between 0.5 and 5 eV, a small sphere of it in water absorbs with its most prominent peak at 3.49 eV, where its cross-section for each volume is 53 μm² per μm³ and ε is −2.0 + 6.6i. By 5 eV that cross-section has risen further, to 70. The sphere's plasmon needs ε₁ near −3.5 and a small ε₂."]}, "run_times": {"this_property": ["r²SCAN single point with independent-particle optics (12 atoms, 726 k-points, 363-point k-mesh for the optics, 193 bands, k·p interpolation between the k-points, spin-polarised): 2.0 min on 16 vCPUs (Intel Xeon)."]}}